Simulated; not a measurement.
{"formula": "LiGdF4", "space_group": "I4_1/a", "property": "the elastic constants, and the bulk, shear and Young's moduli", "method": {"name": "small strains, starting from the crystal as relaxed in revPBE+D3", "program": "our DFT code", "run_in": "revPBE+D3", "as_run": ["Our DFT code strained the relaxed crystal, in revPBE+D3."], "in_general": "The cell is strained slightly along each independent direction, its atoms are relaxed, and the elastic constants are read from the stresses, in the ground state's own method and magnetic order. The moduli are Hill's means for a dense polycrystal at 0 K. They say how a perfect crystal gives at first, and nothing of when it yields or breaks. Our DFT code, VASP or ABINIT gives the forces and stresses, and our own scripts fit the constants to them. Outside our DFT code they also relax the atoms, and they correct VASP's stress for its cutoff."}, "notes": ["Our DFT code strained the relaxed crystal, in revPBE+D3."], "values": {"bulk_modulus_in_GPa": 76, "shear_modulus_in_GPa": 30, "Young's_modulus_in_GPa": 79}, "structure": {"origin_choice": 2, "cell": {"a": 5.254, "c": 11.046}, "sites": [["Li", "4a", 0, 0.25, 0.125], ["Gd", "4b", 0, 0.25, 0.625], ["F", "16f", 0.1625, 0.0276, 0.7945]], "relaxed_in": "revPBE+D3", "starting_structure": "a calculated one, made by putting other elements into a structure from the Materials Project or the Crystallography Open Database and relaxing it with the learned potential PET-OMat"}, "notes_on_the_results": {"notes": ["Elastic constants in GPa (atoms relaxed under strains of about 1%, x along a and y in the plane of a and b): C₁₁ = 110, C₁₂ = 50.6, C₁₃ = 56.5, C₃₃ = 142, C₄₄ = 34.4, C₆₆ = 23.8, C₁₆ = 11.1.", "A polycrystal, by Hill's mean: bulk modulus 75.8 GPa, shear modulus 29.9 GPa, Young's modulus 79.2 GPa, Poisson's ratio 0.33."]}, "run_times": {"this_calculation": ["Our DFT code, revPBE+D3 relaxation in a fixed cell for the elastic constants, 5 runs (12 atoms, 128 k-points, spin-polarised): from 7 s (1 step) to 28 s (4 steps) on 16 vCPUs, summing to 88 s."]}}